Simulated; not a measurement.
{"formula": "Ba6PdPt", "space_group": "P-31c", "property": "orbital make-up of the electronic states", "method": {"name": "r²SCAN, with Löwdin's projections of the states", "program": "our DFT code", "known_error": "In our tests on 61 crystals, our DFT code and VASP agreed within 0.05 eV on a centre and 1 point on a share nine times in ten, but another choice of orbitals often changes a share by 10 to 60% of itself, and typically moves a centre by 0.1 eV, or by 0.3 for an early metal's d and 0.7 for a metal's p."}, "notes": ["Our DFT code projects the states on free atoms' orbitals, made orthogonal by Löwdin's method, and our own script averages over energy, so counts and shares are approximate.", "The values leave out spin–orbit coupling."], "caution": "Some of these results are doubtful; see the notes after them.", "values": {"filled_shells": null, "shares_at_the_fermi_level_percent": null}, "structure": {"cell": {"a": 7.857, "c": 15.005}, "sites": [["Ba", "12i", 0.0109, 0.3308, 0.1236], ["Pd", "2c", "1/3", "2/3", 0.25], ["Pt", "2b", 0, 0, 0]], "relaxed_in": "r²SCAN", "starting_structure": "a calculated one from the Alexandria database"}, "ground_state": {"method": "r²SCAN", "program": "our DFT code", "energy_above_hull_meV_per_atom": 20, "magnetic_order": "ferromagnetic", "kind_of_order_is_decided_in_this_method": false}, "notes_on_the_results": {"notes": ["A run for this analysis departs from the ground state's: a moment differs by 0.61 μB. So one of the two isn't converged, or they are in different states. For that reason its figures, which follow, don't count as the crystal's values. Filled states per atom, of the shells that this analysis covers, with their centre, and in brackets their mean energies around the 10% and the 90% mark: Ba 5p, 6.0 electrons at −14.42 eV (−14.61 to −14.28); Pd 4d, 9.7 electrons at −2.83 eV (−3.03 to −2.68); Pt 5d, 9.5 electrons at −3.02 eV (−3.11 to −2.77). Energies are from the Fermi level, and states are counted down to −12 eV, or −17 for Ba 5p. A shell may have gaps between its marks, and a little weight in a distant band can pull either one far out.", "A run for this analysis departs from the ground state's: a moment differs by 0.61 μB. So one of the two isn't converged, or they are in different states. For that reason its figures, which follow, don't count as the crystal's values. States at the Fermi level, per eV and per atom of each element: Ba 5d 0.741, Pd 4d 0.046 and Pt 5d 0.055. So the states there are 75% Ba 5d, 1% Pd 4d, 1% Pt 5d and 23% in other orbitals. The d shell of Ba is wide enough to take in part of its neighbours' states, so its share can be too high. All the states, of both spins, per eV and atom: 0.738 at the Fermi level. Below it they average 0.935 over 0.3 eV and 0.667 over 1.5 eV, and above it 0.803 and 1.523. Within 1.5 eV of the Fermi level, and averaged over about 0.1 eV, that density is highest (2.31) at +1.10 eV. Unaveraged, it is under 0.002, as in a gap or a very light band, from about −1.82 to −1.32 eV.", "The remaining notes are on the crystal's structure and ground state.", "The magnetic order is undecided, since a rougher run with opposed spins, which are slight within the atomic spheres, ended near or below parallel spins and wasn't followed up. DFT often gives a metal weak moments that the real one lacks, so this one's may not be real."]}, "run_times": {"this_property": ["Our DFT code, r²SCAN single point with density of states, 4 runs (16 atoms, 500-point k-mesh for the density of states, spin-polarised): from 4.2 min (75 k-points) to 8.3 min (256 k-points) on 16 vCPUs (AMD EPYC), summing to 25 min.", "Of these, the runs added for the analysis of the shells (methods run: r²SCAN) used 3.3 vCPU-hours.", "Of these, the runs added for the analysis of the Fermi level (methods run: r²SCAN) used 3.4 vCPU-hours.", "A calculation may also rest on runs that weren't added for it."]}}